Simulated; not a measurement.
{"formula": "Ta5NbTe12", "space_group": "C2/m", "property": "electric field gradients and quadrupole couplings", "method": {"name": "r²SCAN+rVV10", "program": "dft", "known_error": "In our tests on 74 crystals, none a known magnet or with a U, 83 quadrupole couplings lay typically 10% from the measured ones, but small ones can be far off, and in four salts with nearly degenerate d orbitals Fe's Mössbauer splittings were mostly 1.6 to 3 times too large."}, "notes": ["The gradients are for atoms at rest. Vzz is the tensor's principal value of largest size. A coupling is the size of eQVzz/h, for the isotope's tabulated quadrupole moment Q (Stone, IAEA, INDC(NDS)-0833, 2021). A site's number counts its element's sites in the structure's order.", "Spin–orbit coupling is left out, which can move the gradients at and beside Ta and Te. In our tests it moved some heavy elements' by next to nothing, and Bi's in Bi₂Se₃ by over half.", "The gradients are those of the magnetic state, whose order, uneven filling of the orbitals or slight distortion can give a site a gradient or an asymmetry that the structure's symmetry forbids. Where it makes a site's atoms differ, the largest is given. An NQR line leaves out the hyperfine field of that order, which would split it."], "caution": "The crystal's structure or ground state is in some doubt; see the notes after the results.", "values": {"sites": {"Ta1": {"Vzz_1e21_V_per_m2": -20.3, "asymmetry": 0.01, "isotope": "181Ta", "quadrupole_coupling_size_MHz": 1555, "highest_NQR_line_MHz": 333}, "Ta2": {"Vzz_1e21_V_per_m2": -20.3, "asymmetry": 0.01, "isotope": "181Ta", "quadrupole_coupling_size_MHz": 1556, "highest_NQR_line_MHz": 333}, "Ta3": {"Vzz_1e21_V_per_m2": -19.8, "asymmetry": 0.0, "isotope": "181Ta", "quadrupole_coupling_size_MHz": 1520, "highest_NQR_line_MHz": 326}, "Nb": {"Vzz_1e21_V_per_m2": -8.26, "asymmetry": 0.01, "Vzz_axis": "at 50° to its shortest bond (to Te)", "isotope": "93Nb", "quadrupole_coupling_size_MHz": 63.9, "highest_NQR_line_MHz": 10.7}, "Te1": {"Vzz_1e21_V_per_m2": -10.1, "asymmetry": 0.1}, "Te2": {"Vzz_1e21_V_per_m2": -10.2, "asymmetry": 0.0}, "Te3": {"Vzz_1e21_V_per_m2": -10.1, "asymmetry": 0.01}, "Te4": {"Vzz_1e21_V_per_m2": -10.1, "asymmetry": 0.1}}}, "structure": {"cell": {"a": 6.396, "b": 11.083, "c": 14.121, "beta": 98.67}, "sites": [["Ta", "2a", 0, 0, 0], ["Ta", "4g", 0, 0.3331, 0], ["Ta", "4h", 0, 0.1666, 0.5], ["Nb", "2d", 0, 0.5, 0.5], ["Te", "4i", 0.2081, 0, 0.6294], ["Te", "4i", 0.3764, 0, 0.1289], ["Te", "8j", 0.1237, 0.1666, 0.871], ["Te", "8j", 0.2104, 0.3325, 0.6293]], "relaxed_in": "r²SCAN+rVV10", "starting_structure": "a calculated one from the Alexandria database"}, "ground_state": {"method": "r²SCAN+rVV10", "program": "dft", "energy_above_hull_meV_per_atom": 38, "magnetic_order": "ferromagnetic"}, "notes_on_the_results": {"notes": ["By Löwdin's projections, Nb's d orbitals hold 4.36 electrons, and dxy + dx²−y² − (dxz + dyz)/2 − dz² is −0.21, with z along the axis of Vzz. These counts move charge from anions to cations, so they compare only between sites with like neighbours, and to about 0.03 electron. A positive imbalance makes Vzz more positive, but uneven p orbitals, which aren't counted, often outweigh it.", "At Ta1, Ta2, Ta3, Te1, Te2, Te3 and Te4, a coarser mesh of k-points may change the gradient by up to a quarter, or by 0.04 × 10²¹ V/m² where it is small.", "The remaining notes are on the crystal's structure and ground state.", "DFT often gives a metal weak moments that the real one lacks, so this one's may not be real."]}, "run_times": {"this_property": ["r²SCAN+rVV10 single point with electric field gradients, 2 runs (18 atoms, spin-polarised): 1.9 min (192 k-points) and 5.2 min (400 k-points) on 16 vCPUs (Intel Xeon).", "r²SCAN+rVV10 single point (18 atoms, 192 k-points, spin-polarised): 2.3 min on 16 vCPUs (Intel Xeon).", "Together these used 2.5 vCPU-hours."]}}